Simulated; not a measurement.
{"formula": "V2MoRu3", "space_group": "P4/mmm", "property": "magnetic ground state among collinear orders", "method": {"name": "r²SCAN", "program": "dft", "known_error": "On metals of V to Ni other than oxides and halides in our tests, it told rightly whether a magnet has a net moment or is an antiferromagnet in 82 of 96, made strong magnets' net moments 14% too large on average, and gave moments to 13 of 22 that have no magnetic order. Its competing phases and elements may have used any of our builds. Put on one zero, their energies agreed within 0.13 meV per atom in nine of ten, but about one magnetic run in fifty ended in another state."}, "notes": ["The moments are spins alone, and a site's is that within a sphere whose radius is about 0.4 of its atom's shortest bond.", "A label such as Ru2 counts that element's sites, in the structure's order.", "The polarisation is averaged over about 0.1 eV.", "Moments that are too large can reverse the polarisation's sign, as they do in iron.", "In our tests r²SCAN made most magnetic metals' net moments too large, a few by over half. A weak moment can be several times too large, and even a large one may not be real."], "caution": "Some of these results are doubtful; see the notes after them.", "values": {"magnetic_order": "ferromagnetic", "kind_of_order_is_decided_in_this_method": false, "net_moment_μB_per_formula_unit": 0.6, "magnetisation_T": 0.085, "site_moments_μB": {"V": 0.32, "Ru2": -0.05}, "spin_polarisation_at_fermi_level_percent": 34, "list_of_orders": [{"order": "parallel spins", "energy_meV_per_magnetic_atom": 0}, {"order": "spins opposed in none of the V–V pairs at 3.15 Å and all at 6.67 Å", "energy_meV_per_magnetic_atom": 0.4}, {"order": "spins opposed in all of the V–V pairs at 3.15 Å and all at 6.67 Å (0.2 μB on V)", "energy_meV_per_magnetic_atom": 1.7}, {"order": "spins opposed in all of the V–V pairs at 3.15 Å and none at 6.67 Å (0.2 μB on V)", "energy_meV_per_magnetic_atom": 2.0}]}, "structure": {"cell": {"a": 2.903, "c": 9.844}, "sites": [["V", "2g", 0, 0, 0.3397], ["Mo", "1a", 0, 0, 0], ["Ru", "1d", 0.5, 0.5, 0.5], ["Ru", "2h", 0.5, 0.5, 0.1946]], "relaxed_in": "r²SCAN", "starting_structure": "a calculated one from the Alexandria database"}, "ground_state": {"method": "r²SCAN", "program": "dft", "energy_above_hull_meV_per_atom": 77}, "notes_on_the_results": {"notes": ["By their coarse meshes of k-points, the list's energies can be several meV off.", "The magnetic order is undecided, since the lowest states are too close to rank with confidence. One of them has opposed spins and no net moment, and the values are for another. DFT often gives a metal weak moments that the real one lacks, so this one's may not be real.", "This is the lowest state found from 13 collinear starts. The list's distances and energies, per V, are from rougher runs with fewer k-points, on the structure relaxed from parallel spins. With the two compared states relaxed and with the full k-points, the best other state lies 0.1 meV per V higher. The list leaves out the state without moments, which lies at +2.6."]}}